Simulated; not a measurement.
{"formula": "C12H13Fe2NO6S2", "space_group": "P-1", "property": "electric field gradients and quadrupole couplings", "method": {"name": "r²SCAN+rVV10", "program": "dft", "known_error": "In our tests on 74 crystals, 83 quadrupole couplings of various elements lay typically 10% from the measured ones, and within 25% four times in five, though small ones can be far off."}, "notes": ["The gradients are for atoms at rest. Vzz is the tensor's principal value of largest size. A coupling is the size of eQVzz/h, for the isotope's tabulated quadrupole moment Q (Stone, IAEA, INDC(NDS)-0833, 2021). A site's number counts its element's sites in the structure's order.", "Our tests had no ²H, and no ¹⁴N in a molecule. Where water or a CH₃, NH₃ or NH₄ group turns, a measured coupling is an average, and can be far smaller.", "The remaining notes are on the crystal's structure and ground state.", "In a crystal of molecules, the gap in r²SCAN+rVV10 was typically 35 to 45% narrower than by G₀W₀ in our tests."], "caution": "Some of these results are doubtful; see the notes after them.", "values": {"sites": {"N": {"Vzz_1e21_V_per_m2": -12.0, "asymmetry": 0.03, "Vzz_axis": "at 74° to its shortest bond (to C)", "isotope": "14N", "quadrupole_coupling_size_MHz": 5.93, "highest_NQR_line_MHz": 4.49}, "H1": {"Vzz_1e21_V_per_m2": 2.81, "asymmetry": 0.04, "isotope": "2H", "quadrupole_coupling_size_MHz": 0.194, "highest_NQR_line_MHz": 0.148}, "H2": {"Vzz_1e21_V_per_m2": 2.81, "asymmetry": 0.04, "isotope": "2H", "quadrupole_coupling_size_MHz": 0.194, "highest_NQR_line_MHz": 0.148}, "H3": {"Vzz_1e21_V_per_m2": 2.81, "asymmetry": 0.03, "isotope": "2H", "quadrupole_coupling_size_MHz": 0.194, "highest_NQR_line_MHz": 0.147}, "H4": {"Vzz_1e21_V_per_m2": 2.69, "asymmetry": 0.05, "isotope": "2H", "quadrupole_coupling_size_MHz": 0.186, "highest_NQR_line_MHz": 0.142}, "H5": {"Vzz_1e21_V_per_m2": 2.82, "asymmetry": 0.01, "isotope": "2H", "quadrupole_coupling_size_MHz": 0.195, "highest_NQR_line_MHz": 0.147}, "H6": {"Vzz_1e21_V_per_m2": 2.82, "asymmetry": 0.03, "isotope": "2H", "quadrupole_coupling_size_MHz": 0.195, "highest_NQR_line_MHz": 0.147}, "H7": {"Vzz_1e21_V_per_m2": 2.79, "asymmetry": 0.03, "isotope": "2H", "quadrupole_coupling_size_MHz": 0.193, "highest_NQR_line_MHz": 0.146}, "H8": {"Vzz_1e21_V_per_m2": 2.83, "asymmetry": 0.03, "isotope": "2H", "quadrupole_coupling_size_MHz": 0.196, "highest_NQR_line_MHz": 0.148}, "H9": {"Vzz_1e21_V_per_m2": 2.6, "asymmetry": 0.04, "isotope": "2H", "quadrupole_coupling_size_MHz": 0.179, "highest_NQR_line_MHz": 0.136}, "H10": {"Vzz_1e21_V_per_m2": 2.81, "asymmetry": 0.01, "isotope": "2H", "quadrupole_coupling_size_MHz": 0.194, "highest_NQR_line_MHz": 0.146}, "H11": {"Vzz_1e21_V_per_m2": 2.73, "asymmetry": 0.05, "isotope": "2H", "quadrupole_coupling_size_MHz": 0.189, "highest_NQR_line_MHz": 0.144}, "H12": {"Vzz_1e21_V_per_m2": 2.79, "asymmetry": 0.02, "isotope": "2H", "quadrupole_coupling_size_MHz": 0.193, "highest_NQR_line_MHz": 0.146}, "H13": {"Vzz_1e21_V_per_m2": 2.54, "asymmetry": 0.04, "isotope": "2H", "quadrupole_coupling_size_MHz": 0.176, "highest_NQR_line_MHz": 0.134}, "Fe1": {"Vzz_1e21_V_per_m2": -4.19, "asymmetry": 0.2}, "Fe2": {"Vzz_1e21_V_per_m2": -3.53, "asymmetry": 0.37}, "C1": {"Vzz_1e21_V_per_m2": 0.65, "asymmetry": 0.17}, "C2": {"Vzz_1e21_V_per_m2": -6.74, "asymmetry": 0.02}, "C3": {"Vzz_1e21_V_per_m2": -6.67, "asymmetry": 0.12}, "C4": {"Vzz_1e21_V_per_m2": -6.68, "asymmetry": 0.12}, "C5": {"Vzz_1e21_V_per_m2": 2.78, "asymmetry": 0.1}, "C6": {"Vzz_1e21_V_per_m2": -2.39, "asymmetry": 0.77}, "C7": {"Vzz_1e21_V_per_m2": 0.6, "asymmetry": 0.33}, "C8": {"Vzz_1e21_V_per_m2": -6.72, "asymmetry": 0.1}, "C9": {"Vzz_1e21_V_per_m2": 0.41, "asymmetry": 0.55}, "C10": {"Vzz_1e21_V_per_m2": -2.47, "asymmetry": 0.73}, "C11": {"Vzz_1e21_V_per_m2": -6.59, "asymmetry": 0.02}, "C12": {"Vzz_1e21_V_per_m2": -6.71, "asymmetry": 0.1}, "O1": {"Vzz_1e21_V_per_m2": -1.17, "asymmetry": 0.37, "isotope": "17O", "quadrupole_coupling_size_MHz": 0.722, "highest_NQR_line_MHz": 0.211}, "O2": {"Vzz_1e21_V_per_m2": 1.39, "asymmetry": 0.65, "isotope": "17O", "quadrupole_coupling_size_MHz": 0.858, "highest_NQR_line_MHz": 0.241}, "O3": {"Vzz_1e21_V_per_m2": 1.44, "asymmetry": 0.57, "isotope": "17O", "quadrupole_coupling_size_MHz": 0.893, "highest_NQR_line_MHz": 0.253}, "O4": {"Vzz_1e21_V_per_m2": -1.38, "asymmetry": 0.79, "isotope": "17O", "quadrupole_coupling_size_MHz": 0.853, "highest_NQR_line_MHz": 0.234}, "O5": {"Vzz_1e21_V_per_m2": -1.14, "asymmetry": 0.32, "isotope": "17O", "quadrupole_coupling_size_MHz": 0.707, "highest_NQR_line_MHz": 0.208}, "O6": {"Vzz_1e21_V_per_m2": 1.55, "asymmetry": 0.82, "isotope": "17O", "quadrupole_coupling_size_MHz": 0.957, "highest_NQR_line_MHz": 0.261}, "S1": {"Vzz_1e21_V_per_m2": 13.6, "asymmetry": 0.79, "isotope": "33S", "quadrupole_coupling_size_MHz": 22.9, "highest_NQR_line_MHz": 12.6}, "S2": {"Vzz_1e21_V_per_m2": 13.8, "asymmetry": 0.82, "isotope": "33S", "quadrupole_coupling_size_MHz": 23.1, "highest_NQR_line_MHz": 12.8}}}, "structure": {"cell": {"a": 7.244, "b": 11.188, "c": 11.429, "alpha": 115.35, "beta": 95.66, "gamma": 98.79}, "sites": [["N", "2i", 0.2338, 0.1303, 0.3164], ["H", "2i", 0.017, 0.6205, 0.607], ["H", "2i", 0.0438, 0.7635, 0.7594], ["H", "2i", 0.0882, 0.7854, 0.6194], ["H", "2i", 0.1126, 0.1176, 0.1373], ["H", "2i", 0.1836, 0.2566, 0.5628], ["H", "2i", 0.2129, 0.4231, 0.58], ["H", "2i", 0.2996, 0.3421, 0.2392], ["H", "2i", 0.3337, 0.4715, 0.4009], ["H", "2i", 0.3551, 0.1061, 0.1481], ["H", "2i", 0.4102, 0.3481, 0.5691], ["H", "2i", 0.4128, 0.1448, 0.4786], ["H", "2i", 0.4893, 0.3587, 0.3597], ["H", "2i", 0.531, 0.1321, 0.3455], ["Fe", "2i", 0.0882, 0.7979, 0.2143], ["Fe", "2i", 0.3788, 0.7962, 0.1114], ["C", "2i", -0.0027, 0.7245, 0.6536], ["C", "2i", 0.0577, 0.1031, 0.6877], ["C", "2i", 0.0752, 0.3319, 0.9221], ["C", "2i", 0.1179, 0.6918, 0.29], ["C", "2i", 0.2112, 0.2747, 0.3834], ["C", "2i", 0.22, 0.0799, 0.177], ["C", "2i", 0.2584, 0.3278, 0.5323], ["C", "2i", 0.2984, 0.675, 0.9444], ["C", "2i", 0.3412, 0.3662, 0.3427], ["C", "2i", 0.396, 0.1, 0.3719], ["C", "2i", 0.4195, 0.1013, 0.8975], ["C", "2i", 0.4813, 0.6824, 0.1526], ["O", "2i", 0.1531, 0.0407, 0.6231], ["O", "2i", 0.1445, 0.6246, 0.3398], ["O", "2i", 0.1747, 0.4162, 0.0148], ["O", "2i", 0.2396, 0.599, 0.8365], ["O", "2i", 0.2874, 0.0288, 0.8961], ["O", "2i", 0.4544, 0.3912, 0.8192], ["S", "2i", 0.144, 0.895, 0.0817], ["S", "2i", 0.378, 0.9192, 0.3264]], "relaxed_in": "r²SCAN+rVV10", "starting_structure": "a measured one from the Crystallography Open Database"}, "ground_state": {"method": "r²SCAN+rVV10", "program": "dft", "energy_above_hull_meV_per_atom": 255, "magnetic_order": "none"}, "notes_on_the_results": {"notes": ["By Löwdin's projections, N's p orbital along the axis of Vzz holds 1.69 electrons, and the two across it 1.13 each on average. These counts move charge from anions to cations, so they compare only between sites with like neighbours, and to about 0.03 electron. In our tests such counts followed large changes of a gradient, but not always those of about 10%.", "Where the asymmetry is near 1, Vzz's sign and axis say little.", "The remaining notes are on the crystal's structure and ground state.", "Its volume ends 6% smaller than in the measured structure from which it began. The calculation leaves out thermal and zero-point expansion."]}, "run_times": {"this_property": ["r²SCAN+rVV10 single point with electric field gradients (72 atoms, 54 k-points): 43 s on 16 vCPUs (AMD EPYC).", "r²SCAN+rVV10 single point (72 atoms, 54 k-points): 1.7 min on 16 vCPUs (Intel Xeon).", "Together these used 39 vCPU-minutes."]}}